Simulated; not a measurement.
{"what": "Modifying a surface, as before an etch: added HF, on bare amorphous HfO₂", "coverage": "18 HF molecules in the cell, which is 15.1 per nm²", "series": "The coverage changes, through 1, 3, 6, 9, 12 and 18 in the cell.", "method": "Plane-wave PAW DFT in our DFT code, with a smooth cutoff centred on 570 eV, a Γ-centred 2×2 mesh, a dipole correction, and Gaussian smearing of 0.02 eV, extrapolated to zero. Slabs and gases were relaxed in r²SCAN+rVV10. RPBE, rev-vdW-DF2 and HSE06 are single points on the r²SCAN+rVV10 structures and lattice, and of those only rev-vdW-DF2 has dispersion. The cell keeps the untreated lattice, so a modified layer can be strained. Energies have no zero-point, thermal or spin–orbit terms, and none is a barrier. Each slab's energy had a search for lower electronic states, spin-polarised ones included (a lighter one in HSE06). Each gas is the lowest of a few shapes, in each functional's own lowest spin, which needn't be the measured ground state.", "starting_surface": "Hf₂₈H₆O₅₉, over 119.5 Å². The slab was cut from a glass that the learned potential PET-MAD-S 1.6 quenched from the melt, and that r²SCAN+rVV10 relaxed to zero stress. Its lower part is held, and carries three split water molecules. That potential placed the water, and annealed the slab, and r²SCAN+rVV10 then chose among several forms. This is one patch of 1.2 nm² of one glass, whose sites differ from each other and from other patches'.", "search": "Basin hopping with short anneals, on the learned potentials PET-MAD-XS and PET-MAD-S (1.6), which have no spin, tried 11,494 structures, with the added atoms on the surface, in its bonds and beneath it. From the lowest, 200 more were tried on another learned potential. The lowest structures at a neighbouring coverage (after a further search) and with other added elements were also tried here, first on a learned potential. The structure shown was missed by this coverage's own search, and found by a further search from a neighbouring coverage's lowest. The surface's own atoms could move, but none was added or lost. A structure didn't count if a molecule had come off (but for a hydride that hydrogen bonds hold), if two like added atoms had bonded, if one lay among the held atoms, or if it stood over 6 Å above the starting top. DFT calculated 28 of them and relaxed 22, with PET-MAD-S choosing the optimiser's steps. The lowest in this cell needn't be the real surface's form, nor one that it can reach.", "known_errors": "This surface's values haven't been checked against measurements. On elemental metals, r²SCAN+rVV10 overbound 14 measured adatoms by a mean 12% of their bonds (0.41 eV), and RPBE erred by 5%. Against nine measured enthalpies of reactions among main-group gases, the bare electronic energies were off by a mean 2% (0.16 eV) in r²SCAN+rVV10, 8% in RPBE, 5% in rev-vdW-DF2 and 2% in HSE06. Against four of tungsten's fluorides, which also lack spin–orbit coupling, r²SCAN+rVV10 overbound by a mean 7% (0.9 eV). Removal energies haven't been checked against measurements, and aren't etch rates. They can jump by several eV between coverages, with how well the hole heals. Of about 1,600 whose remaining atoms another calculation also reached, a fifth were over 10% lower with the rest in its lowest known form. RPBE's removal energies can be far below the others'. In one test each on Si, TiN and HfO₂, relaxing the slabs in RPBE at its own volume raised them by 1, 5 and 19% (up to 0.65 eV), which closed under a fifth of that difference. A second search, twice as hard and from another seed, ended over 0.05 eV a cell above or below the first in 3 of 78 plain overlayers, and in 33 of 76 rebuilt layers. Those 33 differed by a median 3% of the mean reaction energy (0.04 eV), and four by over 10%. On the same structures and one k-point, VASP differed from our DFT code by a mean 0.7% in both 173 reaction energies (0.01 eV) and 100 removal energies (0.03 eV). Lower structures can still have been missed. A rebuilt layer's shift of levels depends on the structure that its search ended in, which all the methods share. In 76 such layers a second search moved it by a mean 22% (0.24 eV) in r²SCAN+rVV10, and by up to 2 eV, with a change of sign. It moved 78 plain overlayers' shifts by a mean 4%, and seven of those by 0.05 to 0.5 eV.", "lowest_structure_in_r²SCAN+rVV10": "Back bonds broken in the cell: 19. Added atoms that lie beneath a neighbour, other than H on N, O or a halogen: 3. Atoms other than H, N, O, S and halogens that lie over 1.2 Å from the starting places that they best match: 3 Hf (up to 3.6 Å; 2 lifted by over 1.5 Å, and at most 2.6). Still whole: 0 of the 18 HF. New bonds among the surface's own atoms: 3 Hf–O. Formed, and still on the surface: 5 H₂O (3 bonded to an atom of the surface) and 1 H₃O⁺.", "reaction_energies_eV (negative is downhill)": [{"reaction": "HF(g) → HF(surface, split or whole)", "mean_from_the_starting_surface": {"r²SCAN+rVV10": -1.44, "RPBE": -0.94, "rev-vdW-DF2": -1.27, "HSE06": -1.21}, "methods_on_its_sign": "they agree", "mean_from_12_to_18_in_the_cell": {"r²SCAN+rVV10": -1.03, "RPBE": -0.82, "rev-vdW-DF2": -0.96, "HSE06": -0.92}}], "taking_off_an_atom": {"about": "The energy to take one atom of the surface into the gas, alone or with ligands from within 5 Å. PET-MAD-S ranked up to 12 unlike atoms that have enough within that reach, mostly with only their own and the nearest others, and DFT relaxed what the easiest of those left behind. That had no further search, so each value is an upper bound on its reaction's energy in this cell. A lone atom was taken from a modified site. Bonds and moves are net changes, since a like atom can drop into the hole. Only these products were tried.", "from_this_surface": [{"leaves_as": "HfF₄(g)", "its_unpaired_electrons_in_r²SCAN+rVV10": 0, "energy_eV": {"r²SCAN+rVV10": 2.78, "RPBE": 0.89, "rev-vdW-DF2": 2.3, "HSE06": 1.9}, "methods_on_the_sign": "they agree", "bonds_cut": {"Hf–O": 1, "Hf–F": 2}, "its_ligands": "It had 4 of its 4 ligands already.", "atoms_tried": 3, "largest_move_of_the_rest_Å": 5.24}, {"leaves_as": "H₂O(g)", "its_unpaired_electrons_in_r²SCAN+rVV10": 0, "energy_eV": {"r²SCAN+rVV10": 0.88, "RPBE": 0.4, "rev-vdW-DF2": 0.8, "HSE06": 0.64}, "methods_on_the_sign": "they agree", "its_ligands": "It had 2 of its 2 ligands already.", "atoms_tried": 7, "largest_move_of_the_rest_Å": 0.2}]}, "the_modified_layer": {"about": "All in r²SCAN+rVV10, as means over each group. For the surface's own atoms, two numbers are the values before and after the modification. Bonds are judged by distance. A back bond joins two of the starting surface's atoms, other than H and terminal groups, and counts as broken once it's 25% longer or another atom has gone into it. ICOHP (more negative for a stronger covalent bond, and not a bond energy) and the bond order ICOBI come from our DFT code's own, still provisional projection, and compare only between bonds of the same elements. Bader's charges are left out where their basins are in doubt. Löwdin's depend on the projection, and show only trends.", "added_atoms": [{"atoms": "8 F, bonded to 2 Hf", "height_over_those_Å": 0.65, "Bader_charge_e": -0.77, "Löwdin_charge_e": -0.46, "F–Hf": {"length_Å": 2.144, "range_Å": [2.05, 2.37], "ICOHP_eV": -3.85, "ICOBI": 0.39}}, {"atoms": "7 F, bonded to 1 Hf", "height_over_those_Å": 1.29, "Bader_charge_e": -0.75, "Löwdin_charge_e": -0.48, "F–Hf": {"length_Å": 1.977, "range_Å": [1.94, 2.03], "ICOHP_eV": -5.93, "ICOBI": 0.66}}, {"atoms": "2 F, bonded to 1 Hf, with at least one of those over 0.6 Å above it", "height_over_those_Å": -1.29, "Bader_charge_e": -0.76, "Löwdin_charge_e": -0.5, "F–Hf": {"length_Å": 1.977, "ICOHP_eV": -5.87, "ICOBI": 0.65}}, {"atoms": "1 F, bonded to 3 Hf, with at least one of those over 0.6 Å above it", "height_over_those_Å": 0.45, "Bader_charge_e": -0.79, "Löwdin_charge_e": -0.47, "F–Hf": {"length_Å": 2.304, "range_Å": [2.17, 2.56], "ICOHP_eV": -2.66, "ICOBI": 0.26}}, {"atoms": "18 H, bonded to 1 O", "height_over_those_Å": 0.21, "Bader_charge_e": 0.65, "Löwdin_charge_e": 0.41, "H–O": {"length_Å": 0.984, "range_Å": [0.97, 1.02], "ICOHP_eV": -9.13, "ICOBI": 0.72}}], "lowest_and_highest_added_atom_over_the_starting_top_Å": [-2.86, 2.2], "mean_distance_to_the_nearest_like_added_atom_Å": {"H": 1.83, "F": 2.66}, "the_surface's_atoms": [{"atoms": "2 Hf, bonded to 1 F of the added atoms", "rise_Å": -0.07, "Bader_charge_e": [2.68, 2.74], "change_of_Löwdin_charge_e": -0.01, "back_bonds_an_atom": {"before": 6.5, "kept": 6.0, "broken": 0.5}, "kept_back_bonds": {"to": "O", "length_Å": [2.209, 2.128], "ICOHP_eV": [-4.03, -4.62], "ICOBI": [0.511, 0.551]}}, {"atoms": "3 Hf, bonded to 2 F of the added atoms", "rise_Å": 0.14, "Bader_charge_e": [2.67, 2.78], "change_of_Löwdin_charge_e": 0.1, "back_bonds_an_atom": {"before": 6.0, "kept": 5.3, "broken": 0.7, "new": {"O": 0.3}}, "kept_back_bonds": {"to": "O", "length_Å": [2.11, 2.167], "ICOHP_eV": [-4.89, -4.32], "ICOBI": [0.607, 0.52]}}, {"atoms": "1 Hf, bonded to 4 F of the added atoms", "rise_Å": -0.23, "Bader_charge_e": [2.66, 2.82], "change_of_Löwdin_charge_e": 0.12, "back_bonds_an_atom": {"before": 5.0, "kept": 3.0, "broken": 2.0, "new": {"O": 1.0}}, "kept_back_bonds": {"to": "O", "length_Å": [2.098, 2.117], "ICOHP_eV": [-5.01, -4.87], "ICOBI": [0.632, 0.586]}}, {"atoms": "1 Hf, bonded to 5 F of the added atoms", "rise_Å": 0.93, "Bader_charge_e": [2.67, 2.85], "change_of_Löwdin_charge_e": 0.27, "back_bonds_an_atom": {"before": 6.0, "kept": 1.0, "broken": 5.0, "new": {"O": 1.0}}, "kept_back_bonds": {"to": "O", "length_Å": [2.18, 2.213], "ICOHP_eV": [-3.92, -3.6], "ICOBI": [0.485, 0.455]}}, {"atoms": "1 lifted Hf, bonded to 5 F of the added atoms", "rise_Å": 2.55, "Bader_charge_e": [2.67, 2.86], "change_of_Löwdin_charge_e": 0.22, "back_bonds_an_atom": {"before": 5.0, "kept": 1.0, "broken": 4.0}, "kept_back_bonds": {"to": "O", "length_Å": [2.016, 2.002], "ICOHP_eV": [-6.29, -6.14], "ICOBI": [0.844, 0.774]}}, {"atoms": "1 lifted Hf, bonded to 6 F of the added atoms", "rise_Å": 2.17, "Bader_charge_e": [2.65, 2.91], "change_of_Löwdin_charge_e": 0.31, "back_bonds_an_atom": {"before": 5.0, "kept": 0.0, "broken": 5.0}}, {"atoms": "5 O, bonded to 1 H of the added atoms", "rise_Å": 0.07, "Bader_charge_e": [-1.34, -1.32], "change_of_Löwdin_charge_e": 0.01, "back_bonds_an_atom": {"before": 3.2, "kept": 2.4, "broken": 0.8}, "kept_back_bonds": {"to": "Hf", "length_Å": [2.141, 2.196], "ICOHP_eV": [-4.48, -3.88], "ICOBI": [0.539, 0.453]}}, {"atoms": "1 O, bonded to 2 H of the added atoms", "rise_Å": 0.7, "Bader_charge_e": [-1.29, -1.27], "change_of_Löwdin_charge_e": 0.02, "back_bonds_an_atom": {"before": 2.0, "kept": 1.0, "broken": 1.0}, "kept_back_bonds": {"to": "Hf", "length_Å": [1.936, 2.301], "ICOHP_eV": [-7.65, -3.06], "ICOBI": [1.027, 0.352]}}, {"atoms": "4 lifted O, bonded to 2 H of the added atoms", "rise_Å": 2.26, "Bader_charge_e": [-1.32, -1.25], "change_of_Löwdin_charge_e": 0.04, "back_bonds_an_atom": {"before": 2.5, "kept": 0.5, "broken": 2.0}, "kept_back_bonds": {"to": "Hf", "length_Å": [2.259, 2.306], "ICOHP_eV": [-4.13, -3.11], "ICOBI": [0.558, 0.356]}}, {"atoms": "1 lifted O, bonded to 3 H of the added atoms", "rise_Å": 2.0, "Bader_charge_e": [-1.3, -1.24], "change_of_Löwdin_charge_e": 0.19, "back_bonds_an_atom": {"before": 2.0, "kept": 0.0, "broken": 2.0}}], "broken_back_bonds_in_the_cell": 19, "held_by_hydrogen_bonds_alone": {"H₂O": 2, "H₃O⁺": 1}}, "levels_eV": {"about": "The edges are the highest filled and lowest empty levels on the mesh, from the vacuum over the top face. The whole slab's are often states of its untreated back, so the upper half's take only levels with a third or more of their weight above about the starting slab's middle, and can jump by 1 eV or more as a level crosses that share. They are a thin slab's, which may be surface states, and aren't the bulk's ionisation energy or electron affinity.", "edges": {"r²SCAN+rVV10": {"before": {"whole_slab": [-7.07, -2.8], "upper_half": [-7.07, -2.8]}, "after": {"whole_slab": [-7.3, -2.73], "upper_half": [-7.3, -2.73]}}, "HSE06": {"before": {"whole_slab": [-7.76, -2.43], "upper_half": [-7.76, -2.43]}, "after": {"whole_slab": [-8.05, -2.35], "upper_half": [-8.05, -2.35]}}}, "rise_of_the_vacuum_level_over_the_held_atoms'_potential": {"r²SCAN+rVV10": 0.07, "RPBE": 0.11, "rev-vdW-DF2": 0.03, "HSE06": 0.13}}, "other_structures": {"others_that_r²SCAN+rVV10_relaxed_to_within_0.01_to_0.2_eV_a_cell": 3, "some_with_other_sites_or_bonds (which needn't be the next lowest)": [{"r²SCAN+rVV10_energy_above_this_one_eV_a_cell": 0.51, "added_atoms": "17 H bonded to 1 O; 9 F bonded to 2 Hf; 6 F bonded to 1 Hf; 1 F bonded to 1 H; 1 F bonded to 1 Hf, with at least one of those over 0.6 Å above it; 1 F bonded to 3 Hf; 1 H bonded to 1 F. Broken bonds of the surface's own: 19. New ones: 5."}, {"r²SCAN+rVV10_energy_above_this_one_eV_a_cell": 0.61, "added_atoms": "18 H bonded to 1 O; 9 F bonded to 1 Hf; 4 F bonded to 2 Hf, with at least one of those over 0.6 Å above it; 3 F bonded to 2 Hf; 1 F bonded to 1 Hf, with at least one of those over 0.6 Å above it; 1 F bonded to 3 Hf, with at least one of those over 0.6 Å above it. Broken bonds of the surface's own: 18. New ones: 3."}, {"r²SCAN+rVV10_energy_above_this_one_eV_a_cell": 0.69, "added_atoms": "18 H bonded to 1 O; 9 F bonded to 1 Hf; 3 F bonded to 1 Hf, with at least one of those over 0.6 Å above it; 3 F bonded to 2 Hf; 2 F bonded to 2 Hf, with at least one of those over 0.6 Å above it; 1 F bonded to 3 Hf, with at least one of those over 0.6 Å above it. Broken bonds of the surface's own: 16. New ones: 1."}]}, "structure": {"about": "Relaxed in r²SCAN+rVV10, in Cartesian Å, and without its 39 deepest atoms.", "cell": [[11.045, 0.0, 0.0], [-0.301, 10.819, 0.0], [0.0, 0.0, 31.0]], "added": ["H 7.49 2.03 15.34", "F 2.81 10.14 15.18", "H 3.69 4.65 15.16", "F 4.68 5.73 15.10", "F 0.88 7.90 14.95", "H 2.06 4.50 14.94", "H 7.69 0.58 14.85", "H 0.79 6.30 14.77", "H 5.63 1.18 14.74", "F 7.91 3.69 14.66", "H 4.19 0.49 14.63", "H -0.07 5.01 14.50", "H 3.07 3.35 14.39", "F 6.04 8.15 14.14", "F 0.69 0.00 13.96", "H 7.14 9.36 13.66", "F 3.30 7.91 13.58", "H 0.64 1.76 13.49", "H 8.68 9.34 13.40", "F 5.65 3.33 13.30", "H 10.71 2.97 13.17", "F 3.01 2.54 12.98", "F 9.97 8.47 12.97", "F 9.67 4.39 12.93", "F 6.70 5.59 12.91", "F 8.51 1.82 12.88", "H 1.06 5.22 12.75", "F 3.00 10.54 12.65", "F 3.70 5.39 12.61", "H 10.64 0.11 12.54", "F 6.15 0.11 12.41", "F 5.23 7.44 11.55", "F 9.31 6.74 11.32", "H 3.81 7.81 10.81", "H 1.33 7.03 10.36", "H 6.40 6.80 10.28"], "others": ["O 7.10 1.14 15.37", "O 2.91 3.98 15.14", "O 0.83 5.35 14.49", "O 4.74 1.23 14.29", "Hf 1.66 9.29 13.84", "O 7.89 9.93 13.40", "Hf 4.98 6.68 13.37", "O 0.57 2.65 13.10", "Hf 7.63 3.68 12.73", "Hf 4.79 1.73 12.11", "O 1.15 8.99 11.93", "O 1.03 4.97 11.80", "O 9.88 10.80 11.69", "Hf 7.94 0.21 11.39", "O 6.59 2.34 11.30", "Hf 1.91 3.14 11.20", "O 1.60 1.17 10.97", "Hf 10.26 8.60 10.96", "O 8.40 4.30 10.92", "O 3.88 3.05 10.77", "Hf 10.28 5.03 10.74", "O 8.33 9.21 10.69", "Hf 2.29 10.20 10.63", "O 4.36 0.47 10.55", "O -0.07 3.10 10.26", "O 3.14 8.22 10.24", "O 8.78 1.58 10.15", "O 0.40 6.98 10.07", "Hf 10.73 1.07 9.92", "O 0.38 9.91 9.73", "O 6.55 10.48 9.72", "O 5.82 4.41 9.54", "Hf 7.42 3.18 9.51", "O 6.76 6.97 9.40", "O 2.05 4.02 9.26", "Hf 4.03 3.94 8.83", "Hf 7.48 8.80 8.82", "O 10.36 5.07 8.75", "O 9.43 8.03 8.74", "Hf 5.19 0.29 8.67", "O 2.78 10.19 8.56", "O 4.14 6.14 8.39", "O 1.00 1.51 8.34", "O 6.85 1.81 8.20", "O 10.00 0.16 8.20", "Hf 3.39 7.98 8.18", "O 5.19 9.05 8.17", "O 4.28 2.08 8.06", "O 7.73 4.50 7.96", "Hf 0.52 3.44 7.92", "Hf -0.15 6.86 7.83", "Hf 0.73 10.25 7.70", "Hf 6.21 5.76 7.69", "O 1.47 8.17 7.66"]}, "run_times": ["r²SCAN+rVV10 relaxation of the starting surface in our DFT code, with other functionals' single points (93 atoms): 1,091 s on 16 vCPUs (AMD EPYC).", "r²SCAN+rVV10 relaxations of a gas in our DFT code, with other functionals' single points, 3 runs (2 to 5 atoms): 202 to 1,851 s each on 8 vCPUs (AMD EPYC).", "relaxations with the treatment undone, on the learned potential PET-MAD-S (1.6): 48 s on 16 vCPUs (AMD EPYC 9755).", "HSE06 single points in our DFT code, from r²SCAN+rVV10's states (93 atoms): 49 s on one H200.", "basin hopping on the learned potentials PET-MAD-XS and PET-MAD-S (1.6), 5 runs (129 atoms): 2,236 to 6,108 s each on 16 vCPUs (AMD EPYC, Intel Xeon).", "random changes to structures, with no calculation: 8 s on 4 vCPUs (AMD EPYC).", "relaxations with a learned potential, and not DFT, 5 runs (129 atoms): 2 to 64 s each on one shared H100.", "r²SCAN+rVV10 relaxations of a coverage's candidates in our DFT code, with other functionals' single points, 3 runs (129 atoms): 2,549 to 14,437 s each on 16 vCPUs (AMD EPYC 9755, Intel Xeon).", "r²SCAN+rVV10 relaxations of the surfaces that products leave behind, in our DFT code, with other functionals' single points (124 atoms): 4,447 s on 16 vCPUs (AMD EPYC 9755).", "HSE06 single points in our DFT code, from r²SCAN+rVV10's states (129 atoms): 158 s on one H100."]}